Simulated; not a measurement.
{"material": "amorphous SiO₂/largely crystalline HfO₂ with an oxide layer of 50% In and 50% U", "family": "dipole layers between amorphous silica and largely crystalline hafnia", "design": {"dopant": "U", "codopant": "In", "share": 50}, "added_cations_1e14_per_cm2": {"In": 3.63, "U": 3.63}, "method": "Learned potentials made this structure. NEP89 quenched the two films, and PET-MAD relaxed them, and then, with every mass set to 25 u, melted the middle of the stack at 5000 K, held it at 3200 K for 4.5 ps, cooled it to 1400 K in 9 ps and then to 100 K, and relaxed it. r²SCAN at 500 eV (PAW, Γ point, dipole correction) then relaxed it for up to 12 steps, towards 0.12 eV/Å. Atoms tagged 0 stayed where the potentials put them, and those tagged 2 moved as one body. The undoped stacks' and crystalline oxides' values were calculated beforehand in the DFT code, with the same PAW files. A threshold shift is the vacuum step of a blank, which is the same stack with a layer of HfO₂, less this stack's.", "check_against_measurements": "This method missed its check: for six elements, differences between mean shifts were 0.32 V off, where 0.25 was allowed and predicting no change gives 0.44. That supports a large change's direction, and not its size. The other quantities are unchecked. No measured shift was compared for In. No measured shift was compared for U.", "limits": "There is no silicon channel, gate metal or fixed charge, and the layer was put at the interface by hand. The potentials have no explicit long-range electrostatics. PET-MAD's energies favour large dipoles more than r²SCAN's do, so it probably exaggerates differences between layers. The slab's free faces can set its gap. The melt's height is fixed by an assumed volume for each oxide, which the added thickness mostly repeats.", "note": "This is one small glass. Its step scatters from glass to glass by 0.6 to 1.2 V, depending on the layer, so only the mean of many is a prediction. A state's shares are as the DFT code divides it among the atoms, and another division would give other shares.", "zero_of_the_shifts": "The blank only adds HfO₂ to HfO₂, which should shift nothing, yet its vacuum step lies 0.26 ± 0.05 V from that of the stack with no layer, for an unknown cause. So the zero of these shifts is unsure by about that much, and those from the blank were mostly more negative than the measured ones. This layer's mean shift is negative from the blank and positive from the stack with no layer, so the calculation doesn't show which way it moves a threshold.", "threshold_shift_of_all_cells_V": {"mean": -0.14, "standard_error": 0.062, "cells": 125, "mean_from_the_stack_with_no_layer": 0.115}, "r2SCAN": {"vacuum_step_hafnia_less_silica_eV": -0.969, "slab_gap_eV": 1.242, "highest_filled_state_shares": {"O": 0.94, "Si": 0.0, "Hf": 0.04, "In": 0.0, "U": 0.01}, "lowest_empty_state_shares": {"O": 0.09, "Si": 0.0, "Hf": 0.0, "In": 0.0, "U": 0.9}, "threshold_shift_V": -0.492, "largest_force_left_eV_per_angstrom": 0.086, "dopants": {"In": {"effective_coordination_number": 5.16, "oxygen_bond_angstrom": 2.155, "share_of_its_oxygens_on_Si": 0.05, "share_of_its_oxygens_on_Hf": 0.86}, "U": {"effective_coordination_number": 4.53, "oxygen_bond_angstrom": 2.013, "share_of_its_oxygens_on_Si": 0.26, "share_of_its_oxygens_on_Hf": 0.47}}, "Si_O_Si_bridges": 45, "oxygens_on_one_Si": 6, "O_O_bonds": 0}, "structure_from_the_learned_potentials": {"cell_angstrom": [10.5, 10.5, 30.0], "elements": "O Si O O O O O O O O O O O Si Si Si O O Si Si O O O O Si Si O Si Si O Si O Si O O O O Si O Si Si O O O Si O O O O O Si O O O O O O O Si O Si O Si O O Si Si Si Si O O O Hf O O Hf Hf O O O O O O O O O O O O Hf O O O Hf O Hf O O O O O O Hf O Hf O O Hf Hf Hf O O Hf O O O Hf Hf O O O O Hf O Hf Hf O Hf O Hf O Hf O O Hf Hf O O O Hf O O O Hf O O O O O O O In O O O U U O O O O U In In In U O O O O", "tags": "01100111000100001100110111110001100100111000001010010110000111100011001111121122222111212221111211212221112211212222112211212122112221122211121211111111111111111111111111", "positions_angstrom": [[9.02, 7.674, 6.255], [8.8, 6.767, 11.958], [3.415, 7.287, 10.888], [6.569, 7.898, 8.865], [5.704, 0.952, 7.907], [1.71, 8.67, 12.628], [8.564, 7.522, 10.526], [2.477, 1.959, 9.708], [7.184, 9.766, 6.317], [5.627, 4.313, 5.689], [6.888, 3.154, 7.574], [2.612, 4.794, 9.954], [9.786, 10.264, 6.215], [10.114, 6.482, 6.593], [3.222, 9.884, 6.535], [6.782, 3.162, 5.946], [6.123, 3.988, 12.272], [1.19, 6.399, 13.908], [4.653, 4.762, 6.955], [9.652, 3.538, 6.23], [5.716, 5.932, 10.536], [1.046, 6.643, 11.114], [3.261, 10.345, 8.087], [5.835, 2.784, 9.929], [6.039, 5.601, 12.079], [2.307, 6.412, 10.081], [1.834, 10.04, 10.467], [0.832, 7.314, 12.633], [9.175, 4.836, 8.852], [6.327, 1.685, 5.455], [5.993, 0.391, 6.383], [7.396, 9.89, 10.614], [1.666, 10.203, 12.096], [0.166, 2.249, 6.088], [3.303, 5.57, 6.53], [9.427, 2.779, 12.512], [5.41, 5.811, 7.921], [2.508, 6.942, 6.947], [5.126, 9.047, 11.33], [5.399, 2.723, 11.484], [7.837, 8.681, 9.601], [2.224, 7.022, 8.54], [3.272, 8.268, 6.455], [9.987, 6.098, 8.185], [8.67, 9.215, 6.746], [1.891, 0.118, 5.914], [4.788, 1.645, 14.652], [4.352, 3.371, 7.791], [3.947, 7.964, 18.29], [10.084, 5.055, 5.783], [0.534, 0.724, 6.617], [9.802, 4.081, 10.1], [1.067, 7.062, 6.236], [2.849, 0.574, 12.734], [9.522, 3.127, 15.179], [8.748, 9.251, 8.367], [8.274, 3.358, 5.374], [9.363, 3.619, 7.813], [5.638, 2.512, 8.38], [5.826, 1.205, 11.904], [6.264, 10.135, 11.782], [4.91, 6.511, 12.811], [10.14, 3.921, 11.651], [4.597, 10.316, 5.815], [0.81, 0.624, 8.247], [6.348, 6.304, 9.121], [2.511, 3.295, 10.674], [4.272, 7.889, 12.114], [2.168, 0.381, 9.137], [7.698, 5.417, 9.116], [7.351, 6.427, 12.609], [6.695, 9.675, 13.3], [8.362, 7.62, 17.698], [4.126, 8.64, 13.582], [5.992, 0.642, 17.355], [2.095, 0.79, 24.194], [1.85, 7.39, 18.364], [9.138, 0.517, 15.3], [3.844, 7.189, 24.625], [3.844, 9.996, 24.566], [7.343, 9.998, 24.574], [7.346, 1.939, 24.624], [3.844, 4.746, 24.571], [1.979, 9.473, 18.683], [7.923, 0.854, 20.436], [2.161, 3.448, 18.734], [9.084, 4.793, 22.618], [7.278, 8.698, 21.041], [9.093, 7.514, 22.81], [9.093, 0.792, 24.196], [5.593, 10.041, 22.612], [9.061, 7.327, 19.615], [7.311, 2.797, 16.582], [5.641, 4.303, 20.319], [0.359, 8.828, 20.991], [2.094, 6.04, 24.198], [6.523, 7.265, 18.312], [0.181, 7.629, 17.244], [9.083, 10.041, 22.612], [1.572, 0.034, 15.144], [7.342, 4.748, 24.579], [5.593, 4.792, 22.617], [5.595, 0.791, 24.197], [6.835, 6.052, 20.694], [1.767, 10.274, 20.519], [3.578, 0.58, 19.979], [3.844, 1.937, 24.624], [0.345, 3.377, 23.098], [5.512, 2.7, 17.437], [2.088, 4.465, 20.403], [2.092, 4.788, 22.615], [0.372, 4.492, 16.721], [3.846, 8.626, 23.095], [2.095, 2.262, 22.806], [5.594, 7.514, 22.812], [2.092, 10.037, 22.611], [8.893, 3.983, 17.1], [5.465, 7.663, 20.148], [0.342, 9.996, 24.563], [0.345, 7.189, 24.624], [5.636, 9.61, 19.356], [0.3, 3.575, 20.978], [0.345, 8.626, 23.094], [8.692, 9.589, 18.319], [7.344, 3.382, 23.101], [8.714, 5.635, 20.634], [7.346, 7.19, 24.626], [3.845, 3.377, 23.098], [7.576, 3.551, 21.001], [8.998, 9.538, 20.347], [0.346, 1.937, 24.623], [9.093, 6.043, 24.201], [5.597, 2.264, 22.812], [5.6, 2.362, 19.469], [2.272, 3.789, 16.834], [5.595, 6.042, 24.202], [9.094, 2.265, 22.81], [0.343, 4.747, 24.569], [9.578, 5.353, 12.188], [9.239, 2.396, 20.089], [3.832, 3.585, 21.053], [2.094, 7.511, 22.808], [6.101, 4.489, 18.321], [7.344, 8.631, 23.098], [8.664, 5.956, 16.482], [4.362, 5.86, 19.798], [3.866, 8.535, 21.052], [1.399, 6.221, 19.853], [3.828, 3.081, 11.608], [5.239, 6.917, 15.696], [2.555, 5.939, 17.107], [4.78, 5.983, 17.54], [0.274, 0.38, 12.645], [0.075, 0.813, 20.326], [4.254, 9.601, 16.068], [3.184, 0.866, 14.884], [10.247, 1.697, 14.18], [9.038, 4.461, 19.095], [4.255, 4.034, 16.541], [3.516, 1.461, 17.163], [9.754, 7.776, 12.782], [4.118, 10.142, 18.093], [8.068, 0.688, 17.1], [0.242, 6.289, 15.696], [5.81, 0.703, 20.725], [5.828, 8.481, 14.812], [7.416, 8.628, 15.951], [1.782, 2.595, 15.152], [1.228, 3.478, 11.685], [9.29, 2.129, 18.124]]}, "structure_after_r2SCAN": {"cell_angstrom": [10.5, 10.5, 30.0], "elements": "O Si O O O O O O O O O O O Si Si Si O O Si Si O O O O Si Si O Si Si O Si O Si O O O O Si O Si Si O O O Si O O O O O Si O O O O O O O Si O Si O Si O O Si Si Si Si O O O Hf O O Hf Hf O O O O O O O O O O O O Hf O O O Hf O Hf O O O O O O Hf O Hf O O Hf Hf Hf O O Hf O O O Hf Hf O O O O Hf O Hf Hf O Hf O Hf O Hf O O Hf Hf O O O Hf O O O Hf O O O O O O O In O O O U U O O O O U In In In U O O O O", "tags": "01100111000100001100110111110001100100111000001010010110000111100011001111121122222111212221111211212221112211212222112211212122112221122211121211111111111111111111111111", "positions_angstrom": [[9.02, 7.674, 6.255], [8.807, 6.756, 11.977], [3.412, 7.225, 10.853], [6.569, 7.898, 8.865], [5.704, 0.952, 7.907], [1.78, 8.579, 12.547], [8.542, 7.541, 10.563], [2.465, 1.929, 9.75], [7.184, 9.766, 6.317], [5.627, 4.313, 5.689], [6.888, 3.154, 7.574], [2.595, 4.752, 9.924], [9.786, 10.264, 6.215], [10.114, 6.482, 6.593], [3.222, 9.884, 6.535], [6.782, 3.162, 5.946], [6.113, 4.009, 12.285], [1.308, 6.24, 13.751], [4.653, 4.762, 6.955], [9.652, 3.538, 6.23], [5.736, 5.929, 10.544], [1.009, 6.598, 11.034], [3.261, 10.345, 8.087], [5.833, 2.804, 9.928], [6.046, 5.621, 12.086], [2.294, 6.369, 10.045], [1.86, 9.924, 10.379], [0.883, 7.229, 12.572], [9.175, 4.836, 8.852], [6.327, 1.685, 5.455], [5.993, 0.391, 6.383], [7.378, 9.919, 10.553], [1.672, 10.101, 11.988], [0.166, 2.249, 6.088], [3.303, 5.57, 6.53], [9.453, 2.682, 12.423], [5.41, 5.811, 7.921], [2.508, 6.942, 6.947], [5.076, 9.086, 11.225], [5.399, 2.735, 11.485], [7.835, 8.682, 9.594], [2.224, 7.022, 8.54], [3.272, 8.268, 6.455], [9.987, 6.098, 8.185], [8.67, 9.215, 6.746], [1.891, 0.118, 5.914], [4.886, 1.476, 14.598], [4.352, 3.371, 7.791], [4.171, 7.626, 17.965], [10.084, 5.055, 5.783], [0.534, 0.724, 6.617], [9.85, 4.092, 10.078], [1.067, 7.062, 6.236], [2.805, 0.549, 12.606], [9.698, 2.93, 15.024], [8.748, 9.251, 8.367], [8.274, 3.358, 5.374], [9.363, 3.619, 7.813], [5.638, 2.512, 8.38], [5.815, 1.208, 11.877], [6.241, 10.141, 11.708], [4.933, 6.592, 12.782], [10.13, 3.892, 11.63], [4.597, 10.316, 5.815], [0.81, 0.624, 8.247], [6.348, 6.304, 9.121], [2.504, 3.281, 10.69], [4.233, 7.934, 12.033], [2.168, 0.381, 9.137], [7.698, 5.417, 9.116], [7.345, 6.465, 12.657], [6.734, 9.599, 13.178], [8.6, 7.368, 17.405], [4.147, 8.698, 13.495], [6.201, 0.281, 17.09], [2.395, 0.423, 23.9], [2.068, 7.092, 18.122], [9.358, 0.336, 15.003], [4.144, 6.822, 24.332], [4.144, 9.629, 24.273], [7.642, 9.631, 24.28], [7.645, 1.572, 24.331], [4.144, 4.38, 24.278], [2.253, 9.179, 18.445], [8.169, 0.509, 20.171], [2.366, 3.073, 18.501], [9.384, 4.426, 22.324], [7.581, 8.332, 20.76], [9.393, 7.148, 22.517], [9.393, 0.426, 23.903], [5.892, 9.674, 22.319], [9.338, 7.068, 19.314], [7.476, 2.387, 16.156], [5.984, 3.932, 19.993], [0.658, 8.504, 20.685], [2.394, 5.674, 23.905], [6.787, 6.942, 18.048], [0.382, 7.368, 17.032], [9.383, 9.675, 22.319], [1.69, -0.232, 14.969], [7.642, 4.382, 24.286], [5.893, 4.426, 22.324], [5.895, 0.425, 23.904], [7.175, 5.682, 20.428], [1.998, 9.997, 20.269], [3.864, 0.232, 19.801], [4.144, 1.57, 24.33], [0.645, 3.011, 22.805], [5.724, 2.336, 17.08], [2.38, 4.113, 20.148], [2.392, 4.422, 22.322], [0.452, 4.191, 16.652], [4.146, 8.26, 22.802], [2.395, 1.895, 22.513], [5.894, 7.147, 22.519], [2.391, 9.671, 22.317], [8.837, 3.733, 16.945], [5.822, 7.31, 19.925], [0.642, 9.63, 24.27], [0.645, 6.822, 24.33], [5.932, 9.253, 19.112], [0.604, 3.211, 20.704], [0.645, 8.259, 22.801], [8.931, 9.32, 18.031], [7.644, 3.016, 22.808], [9.075, 5.41, 20.38], [7.646, 6.824, 24.333], [4.145, 3.011, 22.804], [7.813, 3.132, 20.728], [9.274, 9.229, 20.059], [0.646, 1.571, 24.33], [9.393, 5.676, 23.908], [5.896, 1.898, 22.519], [5.838, 2.042, 19.109], [2.382, 3.591, 16.656], [5.895, 5.675, 23.908], [9.394, 1.899, 22.516], [0.643, 4.38, 24.276], [9.5, 5.294, 12.177], [9.471, 2.096, 19.84], [4.156, 3.26, 20.755], [2.394, 7.145, 22.515], [6.66, 4.099, 17.912], [7.644, 8.264, 22.805], [8.819, 5.696, 16.21], [4.743, 5.468, 19.407], [4.185, 8.102, 20.757], [1.688, 5.873, 19.594], [3.831, 3.094, 11.61], [5.527, 6.61, 15.436], [2.658, 5.681, 16.782], [5.112, 5.659, 17.28], [0.241, 0.232, 12.432], [0.301, 0.492, 20.014], [4.498, 9.276, 15.848], [3.321, 0.57, 14.751], [10.454, 1.58, 13.986], [9.315, 4.177, 18.908], [4.43, 3.78, 16.455], [3.706, 1.062, 16.974], [9.821, 7.705, 12.793], [4.386, 9.773, 17.908], [8.28, 0.38, 16.798], [0.427, 5.936, 15.554], [6.072, 0.413, 20.454], [5.969, 8.235, 14.587], [7.582, 8.397, 15.694], [1.937, 2.367, 14.983], [1.23, 3.476, 11.717], [9.366, 1.873, 17.876]]}, "run_times": ["melt and quench of 2 cells with the learned potential PET-MAD, 64 runs (170 atoms): 2,720 to 5,560 s each on 4 vCPUs (AMD EPYC, Intel Xeon).", "r²SCAN relaxation, 128 runs (170 atoms): 458 to 3,159 s each on 16 vCPUs (AMD EPYC, Intel Xeon).", "HSE06 single point, 4 runs (170 atoms): 828 to 1,350 s each on 16 vCPUs (AMD EPYC, Intel Xeon)."]}